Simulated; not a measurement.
{"formula": "Sr2Ag3ZnIn4", "space_group": "P-4m2", "property": "Bader charges", "method": {"name": "r²SCAN, with Bader's analysis of the density", "program": "our DFT code", "known_error": "In our tests on over 100 crystals, our DFT code's and VASP's mean charges of an element differed by 0.01 e in the median, and by about 0.3 e at most, in perchlorates, where our DFT code's match a calculation with all the electrons."}, "notes": ["Sites are numbered by element in the order of the structure's list, and are given only where an element's atoms differ by 0.05 e or more.", "A Bader charge is not an oxidation state: in a salt it's usually smaller, and in an alloy it also counts how the atoms share the space.", "Our own script averages the atoms' charges, and gives any maximum of the density on a bond between two like atoms of a non-metal or metalloid to those atoms.", "Electrons between the atoms, as in an electride, count as an atom's unless the density has a maximum there."], "values": {"mean_charges_e": {"Sr": 1.41, "Ag": -0.72, "Zn": -0.25, "In": -0.11}, "charges_of_unlike_sites_e": {"Ag1": -0.6, "Ag2": -0.78, "In1": 0.0, "In2": 0.0, "In3": -0.21}, "mean_basin_volumes_Å3": {"Sr": 21.1, "Ag": 26.6, "Zn": 21.4, "In": 26.9}}, "structure": {"cell": {"a": 4.661, "c": 11.557}, "sites": [["Sr", "2g", 0, 0.5, 0.2434], ["Ag", "1a", 0, 0, 0], ["Ag", "2g", 0, 0.5, 0.6385], ["Zn", "1b", 0.5, 0.5, 0], ["In", "1c", 0.5, 0.5, 0.5], ["In", "1d", 0, 0, 0.5], ["In", "2g", 0, 0.5, 0.8746]], "relaxed_in": "r²SCAN", "starting_structure": "a calculated one from the Alexandria database"}, "ground_state": {"method": "r²SCAN", "program": "our DFT code", "energy_above_hull_meV_per_atom": 47, "magnetic_order": "none"}, "run_times": {"this_property": ["Our DFT code, r²SCAN single point with Bader charges (10 atoms, 384 k-points): 43 s on 4 vCPUs (AMD EPYC)."]}}